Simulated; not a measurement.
{"formula": "CuSeO4", "space_group": "Pnma", "property": "Raman spectrum", "method": {"name": "harmonic modes at Γ, from force constants by displacements in r²SCAN, and Raman tensors by perturbation theory in PBEsol, with Placzek's formula for a powder's areas at 532 nm and 300 K, off resonance", "program": "The DFT code, with our own scripts for the modes, their symmetries and their areas", "known_error": "In our tests on 11 magnets with a gap, ten of them with a U, half of 62 measured Raman lines were met within 1.2%, and nine in ten within 3.8%."}, "notes": ["Strongest means of largest area. Widths aren't calculated, and a narrow line may stand taller.", "At third order the DFT code takes a magnet only in a GGA without a U, whose gap is usually far too narrow, and the response may then be several times too large. So the lines' areas, the permittivity and any longitudinal frequency are unsettled, and nothing that rests on them counts as a value.", "Only a few kinds of bond are examined in naming a mode's motion, so it may also stretch others.", "Scattering by magnons is left out.", "The remaining notes are on the crystal's structure and ground state.", "r²SCAN can choose the wrong magnetic order, or give one to a crystal that really has none."], "caution": "Some of these results are doubtful; see the notes after them.", "structure": {"cell": {"a": 8.811, "b": 6.752, "c": 5.002}, "sites": [["Cu", "4a", 0, 0, 0], ["Se", "4c", 0.1848, 0.25, 0.4473], ["O", "4c", 0.1267, 0.25, 0.7553], ["O", "4c", 0.3773, 0.25, 0.4209], ["O", "8d", 0.1323, 0.0444, 0.2959]], "relaxed_in": "r²SCAN", "starting_structure": "a calculated one from the Materials Project"}, "values": {"lines_allowed_by_symmetry": 30, "strongest_line_cm-1": null, "strongest_line_percent_of_area": null, "strongest_line_efficiency_1e-9_per_cm_per_sr": null, "total_efficiency_1e-9_per_cm_per_sr": null, "lines": [{"frequency_cm-1": 86, "symmetry": "B3g", "area_percent_of_strongest": null, "kinetic_energy_and_motion": "Se 57%, O 43%; shifts SeO₄ groups"}, {"frequency_cm-1": 87, "symmetry": "Ag", "area_percent_of_strongest": null, "kinetic_energy_and_motion": "O 58%, Se 42%; shifts SeO₄ groups"}, {"frequency_cm-1": 123, "symmetry": "B2g", "area_percent_of_strongest": null, "kinetic_energy_and_motion": "O 69%, Se 31%; shifts SeO₄ groups"}, {"frequency_cm-1": 139, "symmetry": "B1g", "area_percent_of_strongest": null, "kinetic_energy_and_motion": "O 54%, Se 46%; shifts SeO₄ groups"}, {"frequency_cm-1": 162, "symmetry": "B2g", "area_percent_of_strongest": null, "kinetic_energy_and_motion": "O 69%, Se 31%"}, {"frequency_cm-1": 169, "symmetry": "Ag", "area_percent_of_strongest": null, "kinetic_energy_and_motion": "Se 51%, O 49%; shifts SeO₄ groups"}, {"frequency_cm-1": 173, "symmetry": "B3g", "area_percent_of_strongest": null, "kinetic_energy_and_motion": "O 100%; turns SeO₄ groups"}, {"frequency_cm-1": 178, "symmetry": "B1g", "area_percent_of_strongest": null, "kinetic_energy_and_motion": "O 85%; turns SeO₄ groups"}, {"frequency_cm-1": 199, "symmetry": "Ag", "area_percent_of_strongest": null, "kinetic_energy_and_motion": "O 80%, Se 20%; turns SeO₄ groups"}, {"frequency_cm-1": 210, "symmetry": "B2g", "area_percent_of_strongest": null, "kinetic_energy_and_motion": "Se 58%, O 42%; shifts SeO₄ groups"}, {"frequency_cm-1": 286, "symmetry": "B3g", "area_percent_of_strongest": null, "kinetic_energy_and_motion": "O 99%; turns SeO₄ groups"}, {"frequency_cm-1": 299, "symmetry": "B1g", "area_percent_of_strongest": null, "kinetic_energy_and_motion": "O 100%; bends SeO₄ groups"}, {"frequency_cm-1": 333, "symmetry": "Ag", "area_percent_of_strongest": null, "kinetic_energy_and_motion": "O 84%, Se 16%; bends SeO₄ groups"}, {"frequency_cm-1": 354, "symmetry": "B2g", "area_percent_of_strongest": null, "kinetic_energy_and_motion": "O 84%, Se 16%; bends SeO₄ groups"}, {"frequency_cm-1": 357, "symmetry": "Ag", "area_percent_of_strongest": null, "kinetic_energy_and_motion": "O 76%, Se 24%; bends SeO₄ groups"}, {"frequency_cm-1": 376, "symmetry": "B3g", "area_percent_of_strongest": null, "kinetic_energy_and_motion": "O 96%; bends SeO₄ groups"}, {"frequency_cm-1": 378, "symmetry": "B2g", "area_percent_of_strongest": null, "kinetic_energy_and_motion": "O 78%, Se 22%; bends SeO₄ groups"}, {"frequency_cm-1": 389, "symmetry": "B1g", "area_percent_of_strongest": null, "kinetic_energy_and_motion": "O 93%; turns SeO₄ groups"}, {"frequency_cm-1": 422, "symmetry": "Ag", "area_percent_of_strongest": null, "kinetic_energy_and_motion": "O 91%; bends SeO₄ groups"}, {"frequency_cm-1": 430, "symmetry": "B2g", "area_percent_of_strongest": null, "kinetic_energy_and_motion": "O 99%; bends SeO₄ groups"}, {"frequency_cm-1": 486, "symmetry": "B3g", "area_percent_of_strongest": null, "kinetic_energy_and_motion": "O 79%, Se 21%; bends SeO₄ groups"}, {"frequency_cm-1": 500, "symmetry": "B1g", "area_percent_of_strongest": null, "kinetic_energy_and_motion": "O 87%; bends SeO₄ groups"}, {"frequency_cm-1": 687, "symmetry": "Ag", "area_percent_of_strongest": null, "kinetic_energy_and_motion": "O 83%, Se 17%; stretches Se–O antisymmetrically"}, {"frequency_cm-1": 753, "symmetry": "B2g", "area_percent_of_strongest": null, "kinetic_energy_and_motion": "O 89%; stretches Se–O"}, {"frequency_cm-1": 838, "symmetry": "Ag", "area_percent_of_strongest": null, "kinetic_energy_and_motion": "O 94%; stretches Se–O"}, {"frequency_cm-1": 862, "symmetry": "B2g", "area_percent_of_strongest": null, "kinetic_energy_and_motion": "O 84%, Se 16%; stretches Se–O antisymmetrically"}, {"frequency_cm-1": 870, "symmetry": "B3g", "area_percent_of_strongest": null, "kinetic_energy_and_motion": "O 83%, Se 17%; stretches Se–O antisymmetrically"}, {"frequency_cm-1": 878, "symmetry": "Ag", "area_percent_of_strongest": null, "kinetic_energy_and_motion": "O 83%, Se 17%; stretches Se–O antisymmetrically"}, {"frequency_cm-1": 879, "symmetry": "B1g", "area_percent_of_strongest": null, "kinetic_energy_and_motion": "O 80%, Se 20%; stretches Se–O antisymmetrically"}, {"frequency_cm-1": 898, "symmetry": "B2g", "area_percent_of_strongest": null, "kinetic_energy_and_motion": "O 85%, Se 15%; stretches Se–O"}], "optical_modes_by_where_symmetry_allows_them": {"Raman": "9Ag + 6B1g + 9B2g + 6B3g", "infrared": "11B1u + 8B2u + 11B3u", "neither Raman nor infrared": "9Au"}, "mean_electronic_permittivity_in_PBEsol": null}, "ground_state": {"method": "r²SCAN", "program": "dft", "energy_above_hull_meV_per_atom": 0, "magnetic_order": "antiferromagnetic"}, "notes_on_the_results": {"notes": ["By the unsettled areas, the line of largest area, at 878 cm⁻¹ and of symmetry Ag, has an efficiency of 100894 × 10⁻⁹ per cm and steradian, and 36% of the area of all the lines. Together, they have 278279 × 10⁻⁹ per cm and steradian.", "In the vibration at 878 cm⁻¹, with the largest move of an atom taken as 0.1 Å, the first-order changes of length include −0.01 to +0.12 Å for Se–O (1.62 to 1.70 Å long, and changing most at 1.62).", "For the three strongest lines by the unsettled areas, the sites with at least 15% of the kinetic energy are: O1 (82%) and Se (17%) in the Ag line at 878 cm⁻¹; Se (42%) and O3 (41%) in the Ag line at 87 cm⁻¹; O2 (34%), O1 (29%), Se (20%) and O3 (17%) in the Ag line at 199 cm⁻¹. An element's sites are numbered in the structure's order.", "With a least direct gap of only 0.48 eV in PBEsol, the Raman strengths are rough, and in our test a gap of 1.2 eV gave ZnO the wrong strongest line. They grow fast as a gap narrows, so any error in the gap shows in them, and a laser of 2.33 eV that is near the real gap, or above it, gives other strengths, by resonance.", "A separate calculation of its harmonic spectrum, by frozen waves, found no imaginary mode at its own wavevectors.", "The remaining notes are on the crystal's structure and ground state.", "Without a U, the gap in r²SCAN of a compound with moments on an open d shell can be several times too narrow."]}, "run_times": {"this_property": ["r²SCAN finite-difference Γ-point phonons with their ground state (24 atoms, 72 k-points, spin-polarised): 11 min on 16 vCPUs (AMD EPYC).", "PBEsol single point (24 atoms, 36 k-points, spin-polarised): 35 s on 4 vCPUs (Intel Xeon).", "PBEsol single point (24 atoms, 120 k-points, spin-polarised): 30 s on 16 vCPUs (Intel Xeon).", "PBEsol DFPT Raman tensors and χ⁽²⁾ with their ground state (24 atoms, 60 k-points, 480-point k-mesh for the field's response in a reduced basis, spin-polarised): 1.7 h on 32 vCPUs (Intel Xeon).", "PBEsol single point with band energies, 2 runs (24 atoms, 120 k-points, spin-polarised): 29 s (bands at 65 k-points) and 37 s (bands at 146 k-points) on 16 vCPUs (Intel Xeon).", "Together these used 58 vCPU-hours."]}}